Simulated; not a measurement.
{"formula": "Ba3CaTa2O9", "space_group": "P-3m1", "property": "orbital make-up of the electronic states", "method": {"name": "r²SCAN, with Löwdin's projections of the states", "program": "our DFT code", "known_error": "In our tests on 61 crystals, our DFT code and VASP agreed within 0.05 eV on a centre and 1 point on a share nine times in ten, but another choice of orbitals often changes a share by 10 to 60% of itself, and typically moves a centre by 0.1 eV, or by 0.3 for an early metal's d and 0.7 for a metal's p."}, "notes": ["Our DFT code projects the states on free atoms' orbitals, made orthogonal by Löwdin's method, and our own script averages over energy, so counts and shares are approximate.", "A shell's centre is the mean energy of the middle 80% of its filled states, over all its element's atoms, and its marks are the means around their 10% and 90% points. Its count includes its share of the bonds, so a formally empty shell has one too.", "What a shell has below the lowest energy that is counted, as in the 2s bands of N, O and F, is left out, so its count can be short.", "Energies are from the valence-band top, and states are counted down to −12 eV, or −17 for Ba 5p. A shell may have gaps between its marks, so its centre is a mean and needn't be a level. Weight in a distant band can pull a mark far out, and the centre too.", "The shares of the highest filled and the lowest empty state are means over any states that are degenerate with them. Those within 0.3 eV can differ, since a flatter band nearby can outweigh that state.", "The rest of the states lies in shells that aren't named, such as most elements' outer s, or in no orbital, as between the atoms. Most metals' empty p shells aren't projected on, so their neighbours' counts and shares take in part of that weight.", "The empty d shells of Ba and Ca are projected on for the shares, and not for the counts.", "The d shells of Ba and Ca are wide enough to take in part of the neighbours' states, so their weight in the filled states can be too high.", "These states are calculated without spin–orbit coupling, which would split Ba 5p and Ta 5d.", "The remaining notes are on the crystal's structure and ground state.", "In a wide-gap oxide of Ti, V, Nb, Ta, Mo or W, the gap in r²SCAN is typically 0 to 15% below the measured edge of absorption, by our tests."], "structure": {"cell": {"a": 5.908, "c": 7.298}, "sites": [["Ba", "1a", 0, 0, 0], ["Ba", "2d", "1/3", "2/3", 0.3324], ["Ca", "1b", 0, 0, 0.5], ["Ta", "2d", "1/3", "2/3", 0.8316], ["O", "3e", 0.5, 0, 0], ["O", "6i", 0.1772, 0.8228, 0.687]], "relaxed_in": "r²SCAN", "starting_structure": "a calculated one from the Materials Project"}, "values": {"filled_shells": {"Ba 5p": {"electrons_per_atom": 5.9, "centre_eV": -10.67, "lower_mark_eV": -11.0, "upper_mark_eV": -9.8}, "Ta 5d": {"electrons_per_atom": 2.4, "centre_eV": -3.21, "lower_mark_eV": -4.4, "upper_mark_eV": -2.4}, "O 2p": {"electrons_per_atom": 5.1, "centre_eV": -1.77, "lower_mark_eV": -3.8, "upper_mark_eV": -0.4}}, "shares_within_0.3_eV_of_the_valence_band_top_percent": {"O 2p": 97, "Ba 5d": 2, "the rest": 1}, "shares_within_0.3_eV_of_the_conduction_band_bottom_percent": {"Ta 5d": 67, "Ba 5d": 11, "O 2p": 10, "Ca 3d": 8, "the rest": 4}, "shares_of_the_highest_filled_state_percent": {"O 2p": 99, "the rest": 1}, "shares_of_the_lowest_empty_state_percent": {"Ta 5d": 66, "Ba 5d": 10, "Ca 3d": 10, "O 2p": 9, "the rest": 5}}, "ground_state": {"method": "r²SCAN", "program": "our DFT code", "energy_above_hull_meV_per_atom": 0, "magnetic_order": "none"}, "notes_on_the_results": {"notes": ["The highest energy at which Ba 5p holds most of the states is −10.25 eV, and the next band begins 5.80 eV above that."]}, "run_times": {"this_property": ["Our DFT code, r²SCAN single point with density of states, 2 runs (15 atoms, 100 k-points, 968-point k-mesh for the density of states): 14 to 16 s each on 16 vCPUs (AMD EPYC).", "Of these, the runs added for the analysis of the shells (methods run: r²SCAN) used 4.3 vCPU-minutes.", "Of these, the runs added for the analysis of the band edges (methods run: r²SCAN) used 3.7 vCPU-minutes.", "A calculation may also rest on runs that weren't added for it."]}}